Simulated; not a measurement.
{"formula": "RbBr", "space_group": "Fm-3m", "property": "the formation energy and the cohesive energy", "method": {"name": "the RPA on formation and cohesion, starting from the crystal as relaxed in r²SCAN+rVV10", "program": "VASP 6.6.1", "as_run": ["VASP calculated the energy by the RPA, with exact exchange, on r²SCAN's orbitals, for the structure that r²SCAN+rVV10 relaxed, and moved no atom."], "by_quantity": ["formation energy: RPA"], "in_general": "Exact exchange plus correlation in the random-phase approximation (RPA), on r²SCAN's orbitals, for the relaxed crystal, its elements and most free atoms, without vibrations. It takes metals and magnets. In our tests it missed 41 measured formation enthalpies by 0.05 eV per atom on average, and r²SCAN by 0.07. Twelve light insulators' cohesive energies were 0.1 to 0.4 eV per atom below the measurements in Goldzak et al. (2022). VASP gives the exchange and correlation energies. In a second check, our DFT code repeats them for the crystal and most elements, but no free atom. Our own scripts combine and extrapolate runs with several cutoffs, k-meshes, boxes and frozen cores.", "caveats": ["The error is judged from the changes with the k-mesh and from tests against a second program. It leaves out the RPA's own error.", "The RPA's orbitals, r²SCAN's and not PBEsol's, were chosen here partly because they matched measured energies and volumes slightly better, in tests that may have included this crystal."]}, "notes": ["VASP calculated the energy by the RPA, with exact exchange, on r²SCAN's orbitals, for the structure that r²SCAN+rVV10 relaxed, and moved no atom.", "The error is judged from the changes with the k-mesh and from tests against a second program. It leaves out the RPA's own error. Between two forms of one formula the elements cancel, which usually leaves an error of 0.01 to 0.025 eV per atom. The calculations went as far as 64 k-points for RbBr."], "values": {"formation_energy_by_the_RPA_in_eV_per_atom": -2.03, "cohesive_energy_by_the_RPA_in_eV_per_atom": null}, "structure": {"cell": {"a": 6.847}, "sites": [["Rb", "4a", 0, 0, 0], ["Br", "4b", 0.5, 0.5, 0.5]], "relaxed_in": "r²SCAN+rVV10", "starting_structure": "a measured one from the Crystallography Open Database"}, "notes_on_the_results": {"notes": ["Formation energy by the RPA: −2.03 ± 0.03 eV per atom, from bcc Rb (space group Im-3m) and solid Br₂ (space group Cmce), whose energies were found beforehand. Solid Rb and Br are as r²SCAN+rVV10 relaxed them.", "r²SCAN+rVV10 itself gives a formation energy of −1.981 eV per atom.", "There is no cohesive energy by the RPA, since this set-up has no energy for a free atom of Rb. r²SCAN+rVV10 itself gives a cohesive energy of 3.14 eV per atom."], "on_the_method": {"uncertainty_of_the_calculation": {"formation energy": "0.03 eV per atom"}}}, "run_times": {"this_calculation": ["Choice of k-meshes: 2 s on 4 vCPUs (AMD EPYC).", "VASP, r²SCAN ground state, 4 runs (2 atoms): from 9 s (4×4×4 k-mesh) to 17 s (3×3×3 k-mesh) on 16 vCPUs (AMD EPYC), summing to 58 s.", "VASP, RPA@r²SCAN total energy with its ground state (2 atoms, 32 k-points, 400 eV cutoff, all bands, 267 eV response cutoff): 2.6 min on 16 vCPUs (AMD EPYC).", "VASP, RPA@r²SCAN total energy at reduced cutoffs with its ground state, 2 runs (2 atoms, 320 eV cutoff, bands to 220 eV, 150 eV response cutoff): 55 s (32 k-points) and 61 s (4×4×4 k-mesh) on 16 vCPUs.", "Together these used 89 vCPU-minutes."]}}